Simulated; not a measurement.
{"formula": "C16H14N4O6", "space_group": "C2/c", "property": "effective masses", "method": {"name": "r²SCAN+rVV10 without spin–orbit coupling or phonons, as the bare bands' conductivity masses, averaged over each edge's carriers at 300 K", "program": "The DFT code and BoltzTraP2 26.3.1"}, "notes": ["A carrier's mass is the harmonic mean over directions.", "The distance to the next band is the least at one k-point, among the states within 0.1 eV of the edge.", "Values are capped at 50 mₑ. A heavier mass is only rough, and the interpolation's noise can make it far too light.", "Coordinates of k are in the reciprocal axes of the conventional cell."], "caution": "Some of these results are doubtful; see the notes after them.", "structure": {"cell": {"a": 11.36, "b": 10.538, "c": 12.315, "beta": 104.85}, "sites": [["C", "8f", 0.0206, 0.2244, 0.199], ["C", "8f", 0.0212, 0.3638, 0.1976], ["C", "8f", 0.117, 0.3147, 0.9174], ["C", "8f", 0.1223, 0.093, 0.9002], ["C", "8f", 0.1481, 0.3306, 0.8169], ["C", "8f", 0.1516, 0.1032, 0.7986], ["C", "8f", 0.1644, 0.2233, 0.7557], ["C", "8f", 0.1952, 0.2301, 0.6441], ["H", "8f", 0.0803, 0.1835, 0.0355], ["H", "8f", 0.0994, 0.3923, 0.9687], ["H", "8f", 0.1097, 0.0032, 0.9384], ["H", "8f", 0.1344, 0.4151, 0.6171], ["H", "8f", 0.158, 0.4262, 0.7886], ["H", "8f", 0.1606, 0.0192, 0.7509], ["H", "8f", 0.2011, 0.3492, 0.5159], ["O", "8f", 0.0464, 0.1396, 0.1366], ["O", "8f", 0.0469, 0.4441, 0.1336], ["O", "8f", 0.2338, 0.1337, 0.6068], ["N", "8f", 0.1053, 0.1978, 0.956], ["N", "8f", 0.1785, 0.3414, 0.5911]], "relaxed_in": "r²SCAN+rVV10", "starting_structure": "a measured one from the Crystallography Open Database"}, "values": {"electron_mass_mₑ": 4.0, "electron_masses_by_direction_mₑ": {"at 12° from [10−1]": 2.4, "along b": 5.4, "at 16° from [101]": 6.6}, "electron_density_of_states_mass_mₑ": 4.0, "effective_density_of_conduction_states_at_300_K_per_cm3": 2e+20, "conduction_bottom_at": "Γ", "distance_to_the_next_conduction_band_eV": 0.0, "hole_mass_mₑ": 17, "hole_masses_by_direction_mₑ": {"along b": 7.0, "along c": 29, "normal to the bc plane": "over 50"}, "hole_density_of_states_mass_mₑ": 17, "effective_density_of_valence_states_at_300_K_per_cm3": 1.7e+21, "valence_top_at": "zone-boundary point k = (0.5, 0.5, 0)", "distance_to_the_next_valence_band_eV": 0.0}, "ground_state": {"method": "r²SCAN+rVV10", "program": "dft", "energy_above_hull_meV_per_atom": 230, "magnetic_order": "none"}, "notes_on_the_results": {"notes": ["Holes, whose edge lies at the zone-boundary point k = (0.5, 0.5, 0): 7.00 mₑ along b, 29.0 along c and 720 normal to the bc plane, with a harmonic mean of 16.8. Their density-of-states mass, with all bands and valleys, is 16.6 mₑ. At the edge's own wavevector, the next band lies 0.03 eV lower. Among the states within 0.1 eV of the edge, that vertical distance falls to zero.", "HSE06 puts the valence top at zone-boundary point k = (1, 0, 0), so the holes' masses may differ from these.", "The gap of these bands, 1.29 eV, is well under HSE06's with spin–orbit coupling, 2.34, so their edges may be other states than the real ones, or have other shapes.", "The remaining notes are on the crystal's structure and ground state.", "Its volume ends 6% smaller than in the measured structure from which it began. The calculation leaves out thermal and zero-point expansion.", "In our tests on crystals of molecules, so narrow a gap in r²SCAN+rVV10 was typically 25 to 40% narrower than HSE06's, which may itself be too narrow."], "on_the_method": {"known_error": "We have no test on crystals of molecules or on bands as narrow as its electrons' and holes', whose masses depend strongly on the functional, and whose real carriers often hop as small polarons."}}, "run_times": {"this_property": ["r²SCAN+rVV10 single point with band energies, 6 runs (80 atoms, 16 k-points): from 12 s (bands at 1 k-point) to 1.9 min (bands at 320 k-points) on 16 vCPUs (Intel Xeon), summing to 5.8 min.", "BoltzTraP2, band interpolation and Boltzmann transport (80 atoms, 8 bands, 270 irreducible k-points): 3 s on 4 vCPUs (AMD EPYC).", "Together these used 94 vCPU-minutes."]}}